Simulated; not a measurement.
{"formula": "MnTiNbSe4", "space_group": "P1", "property": "altermagnetism and spin splitting", "method": {"name": "r²SCAN", "program": "dft", "known_error": "Its classing of a given order agreed with a second analysis for all 137 antiferromagnets in our tests, so it is as sure as the calculated order and structure."}, "notes": ["These values belong to the calculated collinear order, which may well not be the real one, and another order would have others.", "The remaining notes are on the crystal's structure and ground state.", "r²SCAN can give a metal moments that are too large, or that the real one lacks, and can choose the wrong order."], "caution": "The crystal's structure or ground state is in some doubt; see the notes after the results.", "values": {"is_altermagnet": false, "largest_spin_moment_within_a_sphere_μB": 4.27}, "structure": {"cell": {"a": 6.391, "b": 7.193, "c": 7.2, "alpha": 75.49, "beta": 89.97, "gamma": 65.06}, "sites": [["Mn", "1a", 0, 0, 0], ["Mn", "1a", 0.0229, 0.9942, 0.507], ["Ti", "1a", 0.7031, 0.504, 0.3731], ["Ti", "1a", 0.716, 0.5073, 0.8805], ["Nb", "1a", 0.3056, 0.4919, 0.6028], ["Nb", "1a", 0.3095, 0.4931, 0.1591], ["Se", "1a", 0.0273, 0.2782, 0.6807], ["Se", "1a", 0.0323, 0.2759, 0.1869], ["Se", "1a", 0.4643, 0.7747, 0.0585], ["Se", "1a", 0.4719, 0.7671, 0.5623], ["Se", "1a", 0.5458, 0.2413, 0.9435], ["Se", "1a", 0.5707, 0.2033, 0.4515], ["Se", "1a", 0.9661, 0.7365, 0.3187], ["Se", "1a", 0.9964, 0.7137, 0.8261]], "relaxed_in": "r²SCAN", "starting_structure": "a calculated one from the Open Quantum Materials Database"}, "ground_state": {"method": "r²SCAN", "program": "dft", "energy_above_hull_meV_per_atom": 53, "magnetic_order": "antiferromagnetic"}, "notes_on_the_results": {"notes": ["In the calculated order, spins are parallel out to 3.05 Å, and opposed in all of the Mn2–Nb1 pairs at 3.17 Å and in all of the Mn1–Ti2 pairs at 3.19 Å. An element's sites are numbered as they come in the structure. The real crystal's pattern can be another.", "It isn't an altermagnet, since a translation takes one spin's atoms to the other's, which makes the two spins' bands the same at every k-point. None of the orders that were searched is one.", "The remaining notes are on the crystal's structure and ground state.", "The crystal's relaxation began in space group Cm with 7 atoms in the primitive cell, and didn't keep that symmetry.", "The ground state's bands, in r²SCAN, touch or overlap only slightly, and that functional can close a real gap."]}}